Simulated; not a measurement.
{"formula": "CsCN5", "space_group": "P2_1/c", "property": "effective masses", "method": {"name": "r²SCAN without spin–orbit coupling or phonons, as the bare bands' conductivity masses, averaged over each edge's carriers at 300 K", "program": "The DFT code and BoltzTraP2 26.3.1"}, "notes": ["A carrier's mass is the harmonic mean over directions.", "The distance to the next band is the least at one k-point, among the states within 0.1 eV of the edge.", "A density-of-states mass gives the effective density of states at 300 K, and can lie under the conductivity mass where a band isn't parabolic.", "Values are capped at 50 mₑ. A heavier mass is only rough, and the interpolation's noise can make it far too light.", "Coordinates of k are in the reciprocal axes of the conventional cell.", "The remaining notes are on the crystal's structure and ground state.", "The gap in r²SCAN is typically 20 to 30% too narrow, by our tests."], "caution": "Some of these results are doubtful; see the notes after them.", "values": {"electron_mass_mₑ": 26, "electron_masses_by_direction_mₑ": {"along a": 9.9, "along b": "over 50", "normal to the ab plane": "over 50"}, "electron_density_of_states_mass_mₑ": 16, "effective_density_of_conduction_states_at_300_K_per_cm3": 1.5e+21, "conduction_bottom_at": "zone-boundary point k = (0.5, 0, 0)", "distance_to_the_next_conduction_band_eV": 0.0, "hole_mass_mₑ": "over 50", "hole_masses_by_direction_mₑ": {"along b": "over 50", "at 17° from [10−1]": "over 50", "at 32° from [101]": "over 50"}, "hole_density_of_states_mass_mₑ": 32, "effective_density_of_valence_states_at_300_K_per_cm3": 4.6e+21, "valence_top_at": "near k = (0.39, 0, −0.1)", "distance_to_the_next_valence_band_eV": 0.0}, "structure": {"cell": {"a": 4.438, "b": 8.737, "c": 11.881, "beta": 93.81}, "sites": [["Cs", "4e", 0.0886, 0.0276, 0.1909], ["C", "4e", 0.2729, 0.6432, 0.0158], ["N", "4e", 0.0575, 0.5455, 0.9661], ["N", "4e", 0.3803, 0.6496, 0.1242], ["N", "4e", 0.3971, 0.1823, 0.9769], ["N", "4e", 0.4075, 0.7466, 0.952], ["N", "4e", 0.413, 0.2405, 0.8739]], "relaxed_in": "r²SCAN", "starting_structure": "a measured one from the Crystallography Open Database"}, "ground_state": {"method": "r²SCAN", "program": "dft", "energy_above_hull_meV_per_atom": 244, "magnetic_order": "none"}, "notes_on_the_results": {"notes": ["Electrons, whose edge lies at the zone-boundary point k = (0.5, 0, 0): 9.94 mₑ along a, 84 along b and 380 normal to the ab plane, with a harmonic mean of 26.0. Their density-of-states mass, with all bands and valleys, is 15.5 mₑ. At the edge's own wavevector, the next band lies 0.02 eV higher. Among the states within 0.1 eV of the edge, that vertical distance falls to zero.", "The valence band comes within 0.02 eV of its top at the zone-boundary point k = (0.5, 0, 0) too.", "Holes, whose edge lies at a point near k = (0.39, 0, −0.1): 120 mₑ along b, 140 at 17° from [10−1] and 190 at 32° from [101], with a harmonic mean of 150. Their band comes within 0.02 eV of that edge at the zone-boundary point k = (0.5, 0, 0), where the gap counts as direct. Their density-of-states mass, with all bands and valleys, is 32.1 mₑ. At the edge's own wavevector, the next band lies 0.03 eV lower. Among the states within 0.1 eV of the edge, that vertical distance falls to zero.", "HSE06 puts the valence top near k = (0.42, 0.25, −0.33), so the holes' masses may differ from these.", "A check of the slopes at some points suggests that the interpolation makes the holes about 11% too heavy."], "on_the_method": {"known_error": "We have no test on bands as narrow as its electrons' and holes', whose masses depend strongly on the functional, and whose real carriers often hop as small polarons."}}, "run_times": {"this_property": ["r²SCAN single point with band energies, 4 runs (28 atoms, 24 k-points): from 8 s (bands at 40 k-points) to 41 s (bands at 320 k-points) on 16 vCPUs (AMD EPYC), summing to 98 s.", "r²SCAN single point with band energies (28 atoms, 24 k-points, bands at 1 k-point): 34 s on 4 vCPUs (Intel Xeon).", "BoltzTraP2, band interpolation and Boltzmann transport (28 atoms, 6 bands, 61 irreducible k-points): 2 s on 4 vCPUs (Intel Xeon).", "Together these used 29 vCPU-minutes."]}}